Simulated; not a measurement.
{"formula": "CuAg2Au8", "space_group": "C2/m", "property": "relaxed structure and formation energy", "method": {"name": "r²SCAN", "program": "dft", "known_error": "On alloys and other crystals with few anions or none in our tests, it missed measured formation enthalpies by 0.05 eV per atom and volumes by 1.5% on average. Its competing phases and elements may have used any of our builds. Put on one zero, their energies agreed within 0.13 meV per atom in nine of ten, but about one magnetic run in fifty ended in another state."}, "notes": ["A learned potential took the relaxation's first steps, and DFT finished it. No distortion of lower symmetry was looked for, except any that an order of spins or orbitals brings, so the crystal may be unstable against one.", "The values with spin–orbit coupling rest on a further run, with no atom moved. All the others leave it out.", "The hull is built from a list of measured and predicted phases of these elements, in the same method. Most of those were relaxed by a learned potential and then loosely by DFT, which in a few left the potential's cell as it was.", "In our tests the cohesive energies of 22 transition metals missed by 0.4 eV per atom on average, and a compound carries its elements' errors in proportion.", "The states at the Fermi level are averaged over about 0.1 eV.", "A label such as Au1 counts that element's sites, in the structure's order.", "The formation energy is relative to fcc Cu, fcc Ag and fcc Au.", "Our list of phases has no other structure of this formula, so none was compared."], "structure": {"cell": {"a": 14.721, "b": 4.079, "c": 6.451, "beta": 105.26}, "sites": [["Cu", "2a", 0, 0, 0], ["Ag", "4i", 0.2746, 0, 0.3653], ["Au", "4i", 0.0896, 0, 0.4423], ["Au", "4i", 0.179, 0, 0.9092], ["Au", "4i", 0.3661, 0, 0.8242], ["Au", "4i", 0.4557, 0, 0.2677]], "relaxed_in": "r²SCAN", "before_relaxation": {"source": "a calculated one from the Alexandria database", "space_group": "C2/m", "cell": {"a": 15.038, "b": 4.102, "c": 6.495, "beta": 104.59}, "sites": [["Cu", "2a", 0, 0, 0], ["Ag", "4i", 0.2743, 0, 0.3649], ["Au", "4i", 0.0896, 0, 0.4454], ["Au", "4i", 0.1792, 0, 0.9093], ["Au", "4i", 0.366, 0, 0.823], ["Au", "4i", 0.4559, 0, 0.266]]}}, "values": {"formation_energy_eV_per_atom": -0.038, "energy_above_hull_meV_per_atom": 18, "cohesive_energy_eV_per_atom": 3.4, "band_gap_eV": 0.0, "states_at_fermi_level_per_eV_per_atom": 0.28, "unenhanced_sommerfeld_coefficient_mJ_per_K2_per_mol_of_atoms": 0.65, "density_g_per_cm3": 16.49, "volume_Å3_per_atom": 16.99, "magnetic_order": "none", "formation_energy_with_spin_orbit_eV_per_atom": -0.04, "band_gap_with_spin_orbit_eV": 0.0, "states_at_fermi_level_with_spin_orbit_per_eV_per_atom": 0.28, "dimensions_of_bonding": 3, "is_polar": false, "nearest_neighbours_Å": {"Cu–Au": 2.81, "Au–Au": 2.82, "Ag–Ag": 2.89}, "neighbours": {"Cu": "12 Au (2 at 2.81, 2 at 2.85 and 8 at 2.86 Å) [cuboctahedron]", "Ag": "2 Ag at 2.89 Å and 10 Au at 2.89 to 2.93 Å [cuboctahedron]", "Au1": "1 Cu at 2.81 Å, 8 Au at 2.85 to 2.96 Å and 3 Ag (1 at 2.89 and 2 at 2.90 Å) [cuboctahedron]", "Au2": "1 Cu at 2.85 Å, 8 Au (4 at 2.86, 2 at 2.94 and 2 at 2.95 Å) and 3 Ag (2 at 2.90 and 1 at 2.91 Å) [cuboctahedron]", "Au3": "7 Au at 2.82 to 2.95 Å, 2 Cu at 2.86 Å and 3 Ag (1 at 2.91 and 2 at 2.93 Å) [cuboctahedron]", "Au4": "9 Au at 2.82 to 2.96 Å, 2 Cu at 2.86 Å and 1 Ag at 2.90 Å [cuboctahedron]"}, "lowest_mixture_of_other_formulas": [{"formula": "AgAu3", "space_group": "Pm-3m", "share_of_atoms": 0.727, "formation_energy_eV_per_atom": -0.06, "structure_is_from": "the Materials Project"}, {"formula": "CuAu2", "space_group": "I4/mmm", "share_of_atoms": 0.273, "formation_energy_eV_per_atom": -0.046, "structure_is_from": "Alexandria"}], "energy_above_that_mixture_meV_per_atom": 18}, "notes_on_the_results": {"notes": ["No lower state came from starting with parallel spins."]}, "run_times": {"relaxation_and_ground_state": ["The learned potential PET-MAD, first guess at the structure, which DFT may not use (11 atoms): 14 s on 4 vCPUs (AMD EPYC).", "r²SCAN single point, 2 runs (11 atoms): 23 s (200 k-points, light settings) and 30 s (60 k-points, spin-polarised) on 4 vCPUs (Intel Xeon).", "r²SCAN single point, 3 runs (11 atoms): from 9 s (200 k-points, spin-polarised, light settings) to 14 s (540 k-points) on 16 vCPUs (AMD EPYC), summing to 33 s.", "r²SCAN relaxation, 2 runs (11 atoms, 6 steps): 14 s (225 k-points) and 34 s (540 k-points) on 16 vCPUs (AMD EPYC).", "r²SCAN single point with band energies (11 atoms, 240 k-points, bands at 366 k-points): 17 s on 16 vCPUs (AMD EPYC).", "r²SCAN single point with density of states (11 atoms, 135 k-points, 1,080-point k-mesh for the density of states): 16 s on 16 vCPUs (AMD EPYC).", "r²SCAN+SOC single point with density of states (11 atoms, 135 k-points, 1,080-point k-mesh for the density of states): 80 s on 16 vCPUs (AMD EPYC).", "Together these used 56 vCPU-minutes."]}}